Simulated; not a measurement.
{"formula": "La10Bi8O27", "space_group": "P1", "property": "relaxed structure and formation energy", "method": {"name": "r²SCAN", "program": "dft", "known_error": "On oxides and halides in our tests, it missed measured formation enthalpies by 0.07 eV per atom and volumes by 1% on average. Its competing phases and elements may have used any of our builds. Put on one zero, their energies agreed within 0.13 meV per atom in nine of ten, but about one magnetic run in fifty ended in another state."}, "notes": ["A learned potential took the relaxation's first steps, and DFT finished it. No distortion of lower symmetry was looked for, except any that an order of spins or orbitals brings, so the crystal may be unstable against one.", "The values with spin–orbit coupling rest on a further run, with no atom moved. All the others leave it out. In our tests on four compounds of Pb, formation energies lay 0.12 eV per atom below measured enthalpies on average without the coupling, and 0.03 below with it.", "The hull is built from a list of measured and predicted phases of these elements, in the same method. Most of those were relaxed by a learned potential and then loosely by DFT, which in a few left the potential's cell as it was.", "Without spin–orbit coupling, which lowers free atoms of Tl, Pb, Bi and Po, the cohesive energy is too high.", "A label such as La1 counts that element's sites, in the structure's order.", "The formation energy is relative to double hcp La, rhombohedral Bi and O₂ molecules.", "Our list of phases has no other structure of this formula, so none was compared.", "The relaxed crystal is itself among the listed phases, one from the Materials Project.", "The gap in r²SCAN is typically 20 to 30% too narrow, by our tests.", "With spin–orbit coupling a gap in r²SCAN is usually too narrow, so it needn't be nearer the real one than the gap without."], "caution": "Some of these results are doubtful; see the notes after them.", "structure": {"cell": {"a": 8.222, "b": 10.399, "c": 10.429, "alpha": 70.92, "beta": 78.59, "gamma": 78.57}, "sites": [["La", "1a", 0, 0, 0], ["La", "1a", 0.0014, 0.6818, 0.3094], ["La", "1a", 0.1707, 0.6763, 0.6381], ["La", "1a", 0.1753, 0.3406, 0.9488], ["La", "1a", 0.3389, 0.6752, 0.9698], ["La", "1a", 0.497, 0.7013, 0.3037], ["La", "1a", 0.5022, 0.0086, 0.9674], ["La", "1a", 0.6756, 0.6463, 0.6429], ["La", "1a", 0.6785, 0.3342, 0.9497], ["La", "1a", 0.8353, 0.6769, 0.9687], ["Bi", "1a", 0.0075, 0.3419, 0.6424], ["Bi", "1a", 0.1725, 0.0029, 0.3022], ["Bi", "1a", 0.3326, 0.3637, 0.2845], ["Bi", "1a", 0.3371, 0.9797, 0.6652], ["Bi", "1a", 0.4979, 0.3438, 0.6406], ["Bi", "1a", 0.6719, 0.0012, 0.3021], ["Bi", "1a", 0.8397, 0.3643, 0.2864], ["Bi", "1a", 0.8373, 0.9808, 0.6658], ["O", "1a", 0.0431, 0.7497, 0.075], ["O", "1a", 0.0712, 0.3894, 0.3207], ["O", "1a", 0.1142, 0.9199, 0.6191], ["O", "1a", 0.1307, 0.5862, 0.8797], ["O", "1a", 0.2032, 0.7845, 0.38], ["O", "1a", 0.2105, 0.0909, 0.081], ["O", "1a", 0.2249, 0.3947, 0.698], ["O", "1a", 0.2651, 0.9378, 0.8766], ["O", "1a", 0.3168, 0.5698, 0.2473], ["O", "1a", 0.3748, 0.3883, 0.0794], ["O", "1a", 0.41, 0.7677, 0.7074], ["O", "1a", 0.4487, 0.9499, 0.2537], ["O", "1a", 0.4641, 0.5655, 0.5521], ["O", "1a", 0.4678, 0.2662, 0.8583], ["O", "1a", 0.5419, 0.7694, 0.0549], ["O", "1a", 0.5602, 0.0284, 0.7241], ["O", "1a", 0.6341, 0.57, 0.893], ["O", "1a", 0.6997, 0.0894, 0.085], ["O", "1a", 0.7083, 0.7828, 0.3913], ["O", "1a", 0.7279, 0.3929, 0.6945], ["O", "1a", 0.7726, 0.5709, 0.2477], ["O", "1a", 0.8247, 0.9386, 0.8773], ["O", "1a", 0.8486, 0.7691, 0.7063], ["O", "1a", 0.8874, 0.385, 0.0819], ["O", "1a", 0.9471, 0.9462, 0.2503], ["O", "1a", 0.9696, 0.2532, 0.8624], ["O", "1a", 0.9745, 0.5599, 0.5581]], "relaxed_in": "r²SCAN", "before_relaxation": {"source": "a calculated one from the Materials Project", "space_group": "P1", "cell": {"a": 8.21, "b": 10.39, "c": 10.409, "alpha": 70.89, "beta": 78.58, "gamma": 78.58}, "sites": [["La", "1a", 0, 0, 0], ["La", "1a", 0.0011, 0.6818, 0.3098], ["La", "1a", 0.1713, 0.6751, 0.6377], ["La", "1a", 0.1748, 0.3401, 0.9495], ["La", "1a", 0.3387, 0.6751, 0.9701], ["La", "1a", 0.4966, 0.702, 0.3038], ["La", "1a", 0.5014, 0.0095, 0.9672], ["La", "1a", 0.6754, 0.6446, 0.6429], ["La", "1a", 0.6787, 0.3334, 0.9505], ["La", "1a", 0.835, 0.6771, 0.9686], ["Bi", "1a", 0.0079, 0.3405, 0.642], ["Bi", "1a", 0.1713, 0.0034, 0.3035], ["Bi", "1a", 0.3331, 0.3628, 0.2873], ["Bi", "1a", 0.3375, 0.9804, 0.6631], ["Bi", "1a", 0.4983, 0.3415, 0.6407], ["Bi", "1a", 0.6716, 0.0017, 0.3031], ["Bi", "1a", 0.8375, 0.3636, 0.2895], ["Bi", "1a", 0.837, 0.9819, 0.6638], ["O", "1a", 0.0431, 0.7498, 0.0748], ["O", "1a", 0.0696, 0.3861, 0.3291], ["O", "1a", 0.1148, 0.922, 0.6135], ["O", "1a", 0.13, 0.5863, 0.8797], ["O", "1a", 0.2029, 0.7837, 0.3806], ["O", "1a", 0.2105, 0.0908, 0.0803], ["O", "1a", 0.2247, 0.3947, 0.6984], ["O", "1a", 0.2652, 0.938, 0.8762], ["O", "1a", 0.316, 0.5709, 0.2472], ["O", "1a", 0.3741, 0.3866, 0.0807], ["O", "1a", 0.4105, 0.7668, 0.7076], ["O", "1a", 0.4481, 0.9504, 0.2544], ["O", "1a", 0.4641, 0.5658, 0.5509], ["O", "1a", 0.4672, 0.2663, 0.86], ["O", "1a", 0.5415, 0.7701, 0.0542], ["O", "1a", 0.5582, 0.039, 0.7201], ["O", "1a", 0.6342, 0.5693, 0.8937], ["O", "1a", 0.6996, 0.0895, 0.0845], ["O", "1a", 0.7079, 0.7822, 0.3927], ["O", "1a", 0.7282, 0.3912, 0.6942], ["O", "1a", 0.7724, 0.5723, 0.2473], ["O", "1a", 0.8239, 0.9388, 0.8771], ["O", "1a", 0.8474, 0.7688, 0.7059], ["O", "1a", 0.8878, 0.3824, 0.0837], ["O", "1a", 0.9468, 0.946, 0.2509], ["O", "1a", 0.9693, 0.2519, 0.8638], ["O", "1a", 0.9744, 0.56, 0.5578]]}}, "values": {"formation_energy_eV_per_atom": -2.662, "energy_above_hull_meV_per_atom": 3, "cohesive_energy_eV_per_atom": 5.65, "band_gap_eV": 1.64, "gap_is_direct": true, "least_direct_gap_eV": 1.64, "density_g_per_cm3": 7.1, "volume_Å3_per_atom": 18.17, "magnetic_order": "none", "formation_energy_with_spin_orbit_eV_per_atom": -2.595, "band_gap_with_spin_orbit_eV": 1.52, "least_direct_gap_with_spin_orbit_eV": 1.52, "dimensions_of_bonding": 3, "is_polar": true, "nearest_neighbours_Å": {"Bi–O": 2.03, "La–O": 2.29}, "neighbours": {"La1, La4, La6 and La8": "7 O at 2.39 to 2.55 Å", "La2, La3 and La7": "8 O at 2.29 to 2.95 Å", "La5 and La10": "8 O at 2.52 to 2.85 Å [LaO₈ cube]", "La9": "7 O at 2.30 to 2.64 Å", "Bi1, Bi2, Bi5 and Bi6": "4 O at 2.13 to 2.27 Å [BiO₄, all to one side, with angles of 76 to 135°]", "Bi3 and Bi7": "3 O at 2.03 to 2.09 Å [BiO₃ trigonal pyramid]", "Bi4 and Bi8": "4 O at 2.09 to 2.24 Å [BiO₄, with angles of 80 to 176°]", "O1, O4, O15 and O17": "4 La at 2.29 to 2.56 Å", "O2": "2 Bi at 2.08 and 2.09 Å (152° apart) and 1 La at 2.95 Å", "O3 and O16": "2 Bi at 2.23 to 2.24 Å and 1 La at 2.43 to 2.44 Å", "O5, O6, O8, O9, O10, O11, O13, O14, O18, O19, O21, O22, O23, O26 and O27": "1 Bi at 2.03 to 2.17 Å and 3 La at 2.39 to 2.80 Å", "O7, O20 and O25": "2 Bi at 2.20 to 2.27 Å and 2 La at 2.45 to 2.75 Å", "O12": "2 Bi at 2.20 and 2.22 Å and 2 La at 2.43 and 2.81 Å", "O24": "1 Bi at 2.04 Å and 3 La (1 at 2.54, 1 at 2.63 and 1 at 2.85 Å)"}, "shortest_distances_of_other_pairs_Å": {"La–Bi": 3.67, "La–La": 3.74}, "lowest_mixture_of_other_formulas": [{"formula": "La3Bi5O12", "space_group": "I-43m", "share_of_atoms": 0.711, "formation_energy_eV_per_atom": -2.251, "structure_is_by_analogy": true}, {"formula": "La2O3", "space_group": "P-3m1", "share_of_atoms": 0.289, "formation_energy_eV_per_atom": -3.683, "structure_is_from": "the Materials Project"}], "energy_above_that_mixture_meV_per_atom": 3}, "notes_on_the_results": {"notes": ["Through its 7 to 8 O, each La shares edges with 7 to 10 La and 2 to 4 Bi, and corners with 0 to 3 Bi. Through its 3 to 4 O, each Bi shares edges with 2 to 4 La, and corners with 2 to 3 La and 1 to 2 Bi (Bi–O–Bi 132 to 152°).", "No moments survive from a start with parallel spins.", "The band gap is direct, at the zone-boundary point k = (0, 0.5, 0.5). The valence bands are as high at the zone-boundary point k = (0, 0, 0.5), to within 0.01 eV. Here k is in the reciprocal axes of the conventional cell.", "Its band edges weren't searched for again with spin–orbit coupling, so its gap with that may be too wide."]}, "run_times": {"relaxation_and_ground_state": ["The learned potential PET-MAD, first guess at the structure, which DFT may not use (45 atoms): 18 s on 4 vCPUs (AMD EPYC).", "r²SCAN single point, 2 runs (45 atoms): 27 s (8 k-points) and 1.8 min (12 k-points, spin-polarised) on 4 vCPUs.", "r²SCAN single point (45 atoms, 60 k-points): 52 s on 16 vCPUs (AMD EPYC).", "r²SCAN relaxation (45 atoms, 12 k-points, 7 steps): 68 s on 4 vCPUs (AMD EPYC 9R45).", "r²SCAN single point with band energies, 2 runs (45 atoms, 12 k-points): 81 s (bands at 14 k-points) and 2.5 min (bands at 37 k-points) on 4 vCPUs (Intel Xeon 6975P-C).", "r²SCAN+SOC single point with band energies (45 atoms, 8 k-points, bands at 8 k-points): 62 s on 16 vCPUs (AMD EPYC).", "Together these used 61 vCPU-minutes."]}}